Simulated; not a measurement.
{"material": "amorphous B₅₉N₄₁ at 3.317 g/cm³", "family": "covalent amorphous films", "design": {"base": "B", "second": "N", "second_percent": 41, "third": null, "third_percent": 0, "fourth": null, "fourth_percent": 0, "packing": 98}, "nominal_atomic_percent": {"B": 59.0, "N": 41.0}, "method": "One cell of this glass, which learned potentials quenched from the melt and DFT then relaxed. One cell's values scatter about the glass's. Springs hindered gas molecules from forming while it was hot, and where there is Si they also hinder any O from bonding to C or H. The density is an input. So fast a quench leaves far more dangling bonds than a real film has, and the composition may really crystallise or unmix. VASP then calculated the cells in r²SCAN+rVV10 at one k-point, without spin. A cell counts as relaxed if no force is over 0.15 eV/Å. A learned potential proposes how the ions follow a strain or a field, and directions in which it slides are pinned. That can leave one cell's modulus a fifth too high. The moduli are Voigt's averages, an upper bound. Neighbours are counted within 0.4 Å of the sum of their covalent radii but not across four-membered rings, and their means are over the atoms other than hydrogen. The mean bond length averages each kind of bond's median, and leaves out bonds to hydrogen. The formation energy is from the elements' crystals and molecules, whose runs had their own cutoff and k-meshes, with no correction. The electrons' responses are plain r²SCAN's. The spectrum is of independent electrons on a finer mesh, with the empty bands raised by HSE06's shift. The index is at 633 nm, from ε∞ in a finite field, with that spectrum's dispersion. A defect's absorption can pull a cell's index below √ε∞.", "check_against_measurements": {"summary": "Against measurements on deposited films, at their measured densities, this method's mean error, and its root-mean-square error in a change, were: Young's modulus 15% high and 31% (9 cases, and 4 with no value); index 31% high and 76% (10 cases, and 7 with no value); dielectric constant κ 4% low and 23% (13 cases, and 1 with no value). Over amorphous materials of all sorts, they were 1% high and 2% for 50 bond lengths, and 1% high and 13% for 53 coordination numbers. The index did no better than predicting no change. No formation energy or thermal conductivity was compared.", "properties": {"Young's modulus": {"bar": "missed, with an error in a change of 31%, against a bar of 22% and 143% for predicting no change", "least_change_taken_as_resolved": "37%"}, "dielectric constant κ": {"bar": "missed, with an error in a change of 23%, against a bar of 15% and 40% for predicting no change", "least_change_taken_as_resolved": "27%"}, "mean bond length": {"bar": "missed, with an error in a change of 2.7% among films, against a bar of 2% and 22% for predicting no change", "least_change_taken_as_resolved": "4%"}, "mean coordination number": {"bar": "missed, with an error in a change of 13% (15% among films), against a bar of 10% and 69% for predicting no change", "least_change_taken_as_resolved": "17%"}}, "failed": {"refractive index": "an error in a change of 76%, against a bar of 3.5% and 18% for predicting no change"}}, "atoms_in_the_cell": {"B": 59, "N": 41}, "density_g_per_cm3": 3.317, "youngs_modulus_gpa": 714.469, "mean_coordination": 4.34, "mean_bond_length_angstrom": 1.586, "formation_energy_ev_per_atom": -0.617, "pressure_gpa": 30.549, "bulk_modulus_gpa": 407.963, "shear_modulus_gpa": 295.696, "hse06_gap_between_levels_at_gamma_ev": 1.293, "failures": ["It gave no response to a field. The electrons didn't reach self-consistency."], "structure_from_the_learned_potential": {"cubic_cell_side_angstrom": 8.466, "positions_angstrom": {"B": [[0.063, 1.619, 3.939], [3.928, 4.195, 3.043], [6.718, 4.751, 7.294], [2.727, 0.299, 1.909], [2.349, 3.093, 2.568], [8.019, 7.739, 4.631], [7.009, 1.591, 1.201], [5.272, 4.286, 5.225], [4.257, 4.598, 7.511], [2.023, 3.93, 7.759], [6.271, 4.62, 3.113], [4.814, 7.359, 2.35], [7.928, 4.063, 2.708], [2.307, 3.409, 0.918], [6.78, 2.777, 2.708], [6.651, 0.411, 5.697], [1.198, 6.025, 5.052], [5.275, 1.627, 5.815], [7.923, 2.461, 7.839], [4.292, 0.438, 8.33], [5.736, 6.691, 4.669], [2.343, 4.755, 2.363], [4.848, 7.041, 7.572], [8.165, 2.826, 1.545], [5.646, 6.353, 6.347], [0.309, 8.327, 2.308], [6.743, 7.701, 0.807], [1.125, 4.236, 3.471], [6.863, 2.059, 5.035], [7.5, 5.258, 5.188], [0.583, 6.545, 0.672], [8.439, 3.797, 5.549], [1.851, 5.587, 7.256], [1.878, 8.329, 4.372], [5.815, 0.91, 7.391], [0.499, 4.448, 7.724], [0.547, 1.096, 6.19], [3.327, 1.874, 4.188], [4.596, 1.675, 2.131], [7.657, 4.372, 1.088], [4.187, 0.02, 3.929], [1.727, 4.942, 0.824], [0.917, 0.171, 8.329], [0.066, 5.735, 3.041], [0.692, 2.699, 2.942], [5.41, 5.456, 1.106], [6.474, 0.371, 3.165], [3.535, 6.121, 4.326], [8.204, 7.091, 6.945], [3.336, 2.318, 0.163], [4.294, 1.836, 7.245], [2.711, 4.012, 5.398], [3.112, 1.435, 6.018], [1.248, 2.151, 1.475], [1.666, 2.423, 8.129], [2.041, 7.98, 7.077], [2.208, 6.474, 2.599], [5.759, 3.069, 0.32], [3.282, 6.775, 0.385]], "N": [[4.373, 5.765, 0.071], [3.754, 2.653, 3.035], [1.327, 4.492, 4.977], [8.42, 2.235, 5.321], [8.023, 8.345, 6.075], [7.304, 0.232, 1.842], [0.587, 1.527, 7.643], [0.476, 0.143, 3.812], [6.407, 4.48, 0.326], [4.489, 3.124, 8.042], [5.78, 2.392, 1.674], [1.211, 6.621, 6.469], [2.224, 6.745, 4.228], [3.705, 1.158, 1.059], [6.227, 5.208, 4.429], [7.903, 3.742, 7.061], [6.659, 1.9, 8.167], [6.583, 7.939, 4.398], [2.7, 2.592, 5.257], [0.697, 6.809, 2.157], [1.993, 6.192, 0.134], [2.933, 4.615, 6.831], [3.465, 7.799, 7.7], [0.233, 5.115, 0.518], [1.929, 0.44, 5.876], [5.367, 4.85, 6.583], [6.001, 6.71, 1.648], [5.071, 4.693, 2.341], [2.818, 0.539, 3.465], [7.011, 1.677, 3.622], [5.738, 2.899, 5.311], [3.275, 7.313, 1.804], [5.063, 0.387, 2.777], [8.339, 6.262, 4.414], [8.203, 7.52, 8.408], [4.26, 0.891, 5.071], [7.2, 6.02, 6.596], [3.827, 4.7, 4.573], [1.318, 0.594, 1.384], [5.66, 8.155, 8.273], [4.525, 6.999, 3.872]]}}, "structure_relaxed_by_dft": {"cubic_cell_side_angstrom": 8.466, "positions_angstrom": {"B": [[0.082, 1.585, 3.934], [3.926, 4.204, 3.075], [6.695, 4.749, 7.305], [2.724, 0.292, 1.913], [2.35, 3.091, 2.58], [8.039, 7.707, 4.599], [7.031, 1.616, 1.216], [5.254, 4.3, 5.224], [4.237, 4.619, 7.529], [1.965, 3.958, 7.716], [6.267, 4.683, 3.114], [4.827, 7.366, 2.359], [7.911, 4.068, 2.754], [2.222, 3.358, 0.861], [6.807, 2.75, 2.679], [6.599, 0.233, 5.652], [1.209, 6.016, 5.045], [5.326, 1.564, 5.803], [7.915, 2.459, 7.787], [4.278, 0.442, 8.349], [5.74, 6.732, 4.675], [2.313, 4.755, 2.352], [4.858, 7.037, 7.605], [8.176, 2.857, 1.568], [5.684, 6.382, 6.383], [0.319, 8.318, 2.304], [6.78, 7.71, 0.808], [1.124, 4.215, 3.482], [6.888, 2.19, 4.987], [7.503, 5.253, 5.184], [0.59, 6.547, 0.669], [8.452, 3.787, 5.539], [1.887, 5.636, 7.254], [1.89, 8.311, 4.37], [5.763, 0.972, 7.505], [0.438, 4.506, 7.694], [0.528, 1.071, 6.191], [3.333, 1.875, 4.186], [4.594, 1.685, 2.144], [7.664, 4.35, 1.068], [4.18, 0.03, 3.919], [1.722, 4.925, 0.806], [0.908, 0.169, 8.342], [0.085, 5.741, 3.031], [0.712, 2.68, 2.96], [5.415, 5.463, 1.114], [6.48, 0.372, 3.13], [3.541, 6.114, 4.321], [8.21, 7.073, 6.95], [3.348, 2.264, 0.154], [4.319, 1.871, 7.233], [2.716, 4.017, 5.412], [3.103, 1.413, 5.998], [1.236, 2.129, 1.488], [1.699, 2.416, 8.047], [2.035, 7.982, 7.089], [2.227, 6.463, 2.595], [5.748, 3.107, 0.357], [3.283, 6.788, 0.402]], "N": [[4.38, 5.79, 0.084], [3.735, 2.665, 3.038], [1.327, 4.479, 4.986], [8.396, 2.208, 5.332], [7.976, 8.319, 6.063], [7.323, 0.246, 1.826], [0.587, 1.528, 7.643], [0.487, 0.12, 3.81], [6.402, 4.483, 0.337], [4.457, 3.143, 8.095], [5.771, 2.415, 1.699], [1.206, 6.615, 6.464], [2.232, 6.732, 4.225], [3.701, 1.16, 1.07], [6.227, 5.239, 4.436], [7.892, 3.746, 7.045], [6.664, 1.927, 8.195], [6.611, 7.921, 4.324], [2.716, 2.591, 5.269], [0.699, 6.803, 2.154], [2.001, 6.197, 0.144], [2.926, 4.641, 6.832], [3.473, 7.808, 7.699], [0.205, 5.128, 0.491], [1.916, 0.425, 5.877], [5.348, 4.848, 6.588], [6.024, 6.717, 1.658], [5.058, 4.709, 2.357], [2.815, 0.537, 3.46], [7.027, 1.663, 3.637], [5.733, 2.901, 5.27], [3.282, 7.316, 1.814], [5.071, 0.402, 2.777], [8.349, 6.247, 4.407], [8.212, 7.523, 8.406], [4.257, 0.869, 5.088], [7.213, 6.008, 6.607], [3.829, 4.691, 4.574], [1.32, 0.584, 1.382], [5.681, 8.168, 8.268], [4.528, 7.003, 3.884]]}}, "run_times": ["melt and quenches on learned NEPs in LAMMPS, and an anneal on PET-MAD-S 1.6, 6 runs (100 atoms): 5,653 to 6,043 s each on 4 vCPUs (AMD EPYC).", "r²SCAN+rVV10 relaxation in VASP, 5 runs (100 atoms): 535 to 827 s each on 16 vCPUs (AMD EPYC, Intel Xeon).", "r²SCAN response to a field in VASP, 3 runs (100 atoms): 504 to 991 s each on 16 vCPUs (AMD EPYC).", "r²SCAN+rVV10 force constants in VASP, with no result: 211 s on 16 vCPUs (Intel Xeon).", "r²SCAN+rVV10 elastic constants in VASP, 5 runs (100 atoms): 571 to 1,517 s each on 16 vCPUs (AMD EPYC, Intel Xeon).", "HSE06 levels in VASP, 4 runs (100 atoms): 44 to 72 s each on 16 vCPUs (AMD EPYC, Intel Xeon).", "r²SCAN optical spectrum in VASP, 4 runs (100 atoms): 119 to 255 s each on 16 vCPUs (AMD EPYC, Intel Xeon).", "r²SCAN response to a field in VASP, with no result: 1,116 s on 16 vCPUs (Intel Xeon).", "r²SCAN+rVV10 force constants in VASP, 2 runs (100 atoms): 379 to 518 s each on 16 vCPUs (AMD EPYC, Intel Xeon)."]}